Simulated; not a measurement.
{"material": "amorphous Sc₀.₇Al₀.₃O₁.₅ on SiGe₃", "family": "amorphous insulators on silicon, germanium and other cubic channels", "design": {"channel": "SiGe3", "host": "Sc", "guest": "Al", "share": 0.3, "nitrogen": 0}, "what": "one periodic stack of amorphous Sc₀.₇Al₀.₃O₁.₅ and SiGe₃(001), with two interfaces", "formula": "Al16Sc38Ge64O97Si24", "method": "A stack is periodic, with two abrupt interfaces on SiGe₃(001), and has no native oxide, interlayer, hydrogen or fixed charge. The insulator has just enough extra anions to take the electrons of the faces' cut bonds. The channel is an unstrained, ordered cell of eight atoms, and not a random alloy. The insulator was melted and quenched between the faces by the learned potential PET-MAD, with every mass set to 25 u, under restraints that keep the channel whole, its back bonds free of anions, the anions apart and the film unpolarised. Then r²SCAN relaxed it for up to about eight steps at one k-point, with the channel's inner planes held, and lined up the two sides by the potentials at their atoms. The insulator's edges are medians over 6 cells of the glass alone, which PET-MAD quenched and r²SCAN relaxed. They are from PBE0 with 1/ε∞ of exact exchange, in one snapshot of PET-MAD's zero-point and 300 K vibrations. The channel's edges are HSE06's at r²SCAN's lattice, with the valence edge raised as spin–orbit coupling raises r²SCAN's. The code is our DFT code, but for the channel's lattice and spin–orbit shift and the glass's ε∞, which are VASP's.", "check_against_measurements": {"summary": "This method failed its check, against internal photoemission from one group on 12 channels and photoemission from seven groups on silicon. Between channels, a change in the insulator's conduction edge over the channel's valence edge was 0.68 eV off (root mean square), where 0.5 was allowed and predicting no change gives 0.70. A change of insulator was 0.69 eV off for electrons, against 0.64, and 0.87 for holes, against 0.92. Without silica, both were about twice as far off as predicting no change. Against internal photoemission, the conduction edges of insulators other than silica lay 0.5 eV too low on silicon, on average, and 0.5 eV too high on germanium. Barriers for holes were 0.7 eV too high on average, and Al₂O₃'s and HfO₂'s on silicon 0.9 to 2.3 eV too high. Nine of the alloy channels weren't compared, SiGe among them. The channel's gap, which the barrier for electrons subtracts, is unchecked, as are the density, the permittivity and the bonds.", "properties": {}}, "caveats": ["The potential feels no long-range field, and it sets where the ions near the interface end up, and so the interface's dipole. Melting eight pairs again in r²SCAN moved their mean barriers by up to 0.7 eV, and the standard errors leave that out.", "A stack has a gap if r²SCAN gives it over 0.3 eV at its one k-point. The others are averaged in, and the mean is unsound if they are the majority.", "By our own rule, a cell is partly crystallised if its cations' strongest Bragg peak is over half a perfect crystal's. Glassy ones have 0.15 to 0.4 of it, and some lie between.", "The hybrid's gaps of these glasses can miss those of real films by about 2 eV either way. Silica's is 9.9 eV against a measured 8.9 (Afanas'ev and Stesmans, 2000)."], "this_stack": {"electron_barrier_ev": 2.343, "hole_barrier_ev": 3.137, "r2scan_gap_at_one_k_point_ev": 1.271}, "mean_of_all_stacks": {"electron_barrier_ev": 2.578, "hole_barrier_ev": 2.902, "percent_with_a_gap": 90.0}, "partly_crystallised": false, "strongest_bragg_peak_of_the_cations": 0.241, "mean_atom_of_the_channel_faces": {"bonds_to_insulator_anions": 2.0, "bonds_to_insulator_cations": 0.0, "bonds_along_the_face": 0.0, "share_with_under_four_bonds": 0.0}, "largest_force_left_ev_angstrom": 0.134, "quench_ps": 13.8, "structure_from_learned_potential": {"lattice_angstrom": [[11.229, 0.0, 0.0], [0.0, 11.229, 0.0], [0.0, 0.0, 32.27]], "sites_fractional": [["Ge", 0.0292, 0.0044, 0.4405], ["Ge", 0.2191, 0.2388, 0.4342], ["Ge", 0.982, 0.4927, 0.4313], ["Ge", 0.2864, 0.7759, 0.4379], ["Ge", 0.4934, 0.0019, 0.4412], ["Ge", 0.7748, 0.2782, 0.4373], ["Ge", 0.5327, 0.5128, 0.4336], ["Ge", 0.7249, 0.7404, 0.4318], ["Ge", 0.3701, 0.1267, 0.3945], ["Ge", 0.3784, 0.6198, 0.3939], ["Ge", 0.8764, 0.1177, 0.3971], ["Ge", 0.8675, 0.6284, 0.3892], ["Si", 0.1203, 0.3787, 0.3892], ["Si", 0.1394, 0.8774, 0.393], ["Si", 0.6384, 0.3773, 0.3894], ["Si", 0.6224, 0.8886, 0.392], ["Si", 0.2526, 0.0018, 0.3488], ["Si", 0.2496, 0.5003, 0.3495], ["Si", 0.7516, 0.0021, 0.3501], ["Si", 0.751, 0.5015, 0.3462], ["Ge", 0.9973, 0.2469, 0.3494], ["Ge", 0.0052, 0.7543, 0.3503], ["Ge", 0.5014, 0.2512, 0.3506], ["Ge", 0.5005, 0.7542, 0.3498], ["Ge", 0.1264, 0.1236, 0.3045], ["Ge", 0.3736, 0.3764, 0.3045], ["Ge", 0.1264, 0.6236, 0.3045], ["Ge", 0.3736, 0.8764, 0.3045], ["Ge", 0.6264, 0.1236, 0.3045], ["Ge", 0.8736, 0.3764, 0.3045], ["Ge", 0.6264, 0.6236, 0.3045], ["Ge", 0.8736, 0.8764, 0.3045], ["Ge", 0.0014, 0.9986, 0.26], ["Ge", 0.2486, 0.2514, 0.26], ["Ge", 0.0014, 0.4986, 0.26], ["Ge", 0.2486, 0.7514, 0.26], ["Ge", 0.5014, 0.9986, 0.26], ["Ge", 0.7486, 0.2514, 0.26], ["Ge", 0.5014, 0.4986, 0.26], ["Ge", 0.7486, 0.7514, 0.26], ["Ge", 0.3736, 0.1236, 0.2165], ["Ge", 0.3736, 0.6236, 0.2165], ["Ge", 0.8736, 0.1236, 0.2165], ["Ge", 0.8736, 0.6236, 0.2165], ["Si", 0.1264, 0.3764, 0.2165], ["Si", 0.1264, 0.8764, 0.2165], ["Si", 0.6264, 0.3764, 0.2165], ["Si", 0.6264, 0.8764, 0.2165], ["Si", 0.2486, 0.9986, 0.174], ["Si", 0.2486, 0.4986, 0.174], ["Si", 0.7486, 0.9986, 0.174], ["Si", 0.7486, 0.4986, 0.174], ["Ge", 0.0014, 0.2514, 0.174], ["Ge", 0.0014, 0.7514, 0.174], ["Ge", 0.5014, 0.2514, 0.174], ["Ge", 0.5014, 0.7514, 0.174], ["Ge", 0.1264, 0.1236, 0.1305], ["Ge", 0.3736, 0.3764, 0.1305], ["Ge", 0.1264, 0.6236, 0.1305], ["Ge", 0.3736, 0.8764, 0.1305], ["Ge", 0.6264, 0.1236, 0.1305], ["Ge", 0.8736, 0.3764, 0.1305], ["Ge", 0.6264, 0.6236, 0.1305], ["Ge", 0.8736, 0.8764, 0.1305], ["Ge", 0.9999, 0.003, 0.0869], ["Ge", 0.2504, 0.2543, 0.0841], ["Ge", 0.0042, 0.5002, 0.0831], ["Ge", 0.2455, 0.7567, 0.0817], ["Ge", 0.4994, 0.0014, 0.085], ["Ge", 0.7515, 0.2531, 0.0837], ["Ge", 0.4992, 0.5051, 0.0842], ["Ge", 0.7507, 0.7494, 0.0884], ["Ge", 0.3777, 0.1291, 0.0394], ["Ge", 0.3815, 0.6372, 0.0368], ["Ge", 0.8859, 0.1287, 0.0402], ["Ge", 0.8712, 0.629, 0.0428], ["Si", 0.1403, 0.3877, 0.038], ["Si", 0.1153, 0.8904, 0.0399], ["Si", 0.6348, 0.3883, 0.0421], ["Si", 0.6353, 0.8791, 0.0471], ["Si", 0.2317, 0.0236, 0.9993], ["Si", 0.2811, 0.4958, 0.9934], ["Si", 0.7589, 0.9938, 0.0044], ["Si", 0.7433, 0.5206, 0.9974], ["Ge", 0.0374, 0.2409, 0.9938], ["Ge", 0.9575, 0.7844, 0.9984], ["Ge", 0.4972, 0.281, 0.9978], ["Ge", 0.5471, 0.7439, 0.9964], ["O", 0.1587, 0.6252, 0.7697], ["O", 0.7215, 0.3611, 0.717], ["Sc", 0.047, 0.5875, 0.6478], ["O", 0.0226, 0.2851, 0.9394], ["Sc", 0.439, 0.8101, 0.8525], ["O", 0.2645, 0.0657, 0.8945], ["O", 0.3939, 0.668, 0.5603], ["Sc", 0.1877, 0.3286, 0.6565], ["O", 0.7091, 0.2381, 0.4842], ["O", 0.5888, 0.8493, 0.7223], ["O", 0.4436, 0.9721, 0.8271], ["O", 0.0356, 0.581, 0.4714], ["Sc", 0.9139, 0.006, 0.5425], ["O", 0.3016, 0.8041, 0.8904], ["O", 0.8161, 0.1391, 0.648], ["O", 0.6001, 0.5285, 0.7797], ["O", 0.004, 0.6101, 0.7066], ["O", 0.0402, 0.3317, 0.6942], ["Sc", 0.3997, 0.83, 0.5268], ["O", 0.7137, 0.754, 0.7886], ["Sc", 0.5527, 0.6913, 0.7525], ["Sc", 0.1845, 0.0603, 0.5879], ["O", 0.0517, 0.9495, 0.5734], ["O", 0.1837, 0.6937, 0.6348], ["O", 0.6123, 0.8151, 0.8635], ["O", 0.3037, 0.4478, 0.549], ["Al", 0.1942, 0.9967, 0.7369], ["Al", 0.8198, 0.2992, 0.7619], ["O", 0.8651, 0.8122, 0.7109], ["Sc", 0.7121, 0.8439, 0.9165], ["O", 0.0859, 0.6636, 0.8765], ["Sc", 0.0144, 0.2963, 0.5801], ["O", 0.2342, 0.4644, 0.6958], ["O", 0.0875, 0.1864, 0.6309], ["O", 0.5318, 0.0277, 0.6565], ["O", 0.2767, 0.9965, 0.6379], ["O", 0.9105, 0.9452, 0.7783], ["Al", 0.0112, 0.5608, 0.5246], ["O", 0.3856, 0.206, 0.7997], ["Sc", 0.2615, 0.6274, 0.8943], ["Al", 0.6617, 0.2953, 0.8483], ["O", 0.6647, 0.1253, 0.572], ["O", 0.4126, 0.8687, 0.4585], ["O", 0.4001, 0.53, 0.6317], ["Al", 0.5466, 0.8764, 0.6717], ["O", 0.1582, 0.8552, 0.7148], ["Sc", 0.4505, 0.416, 0.9126], ["O", 0.8135, 0.4583, 0.96], ["O", 0.4972, 0.4423, 0.4799], ["Al", 0.3827, 0.0871, 0.6654], ["O", 0.9813, 0.709, 0.9526], ["O", 0.2374, 0.5485, 0.9499], ["O", 0.9914, 0.4173, 0.8577], ["Sc", 0.6822, 0.1948, 0.6895], ["Al", 0.6552, 0.4787, 0.688], ["O", 0.7938, 0.888, 0.5623], ["Sc", 0.9728, 0.1726, 0.6793], ["O", 0.8852, 0.6283, 0.6286], ["O", 0.0654, 0.0869, 0.7264], ["Sc", 0.6531, 0.9526, 0.5919], ["Sc", 0.0193, 0.7561, 0.7435], ["Sc", 0.7543, 0.8965, 0.7544], ["O", 0.2856, 0.9349, 0.9657], ["O", 0.5636, 0.8211, 0.9502], ["O", 0.539, 0.1987, 0.7284], ["Sc", 0.4846, 0.3531, 0.6249], ["O", 0.0099, 0.9389, 0.4909], ["O", 0.5534, 0.4033, 0.8603], ["O", 0.7249, 0.0037, 0.8962], ["O", 0.2565, 0.5459, 0.8368], ["O", 0.108, 0.6595, 0.5524], ["O", 0.6439, 0.617, 0.982], ["Al", 0.948, 0.0877, 0.7642], ["O", 0.7479, 0.58, 0.8412], ["Sc", 0.2905, 0.3593, 0.8232], ["Sc", 0.5309, 0.3621, 0.7596], ["O", 0.3583, 0.2376, 0.6479], ["Sc", 0.4753, 0.4948, 0.5361], ["Sc", 0.4726, 0.0767, 0.765], ["Al", 0.3753, 0.5307, 0.6888], ["Al", 0.3169, 0.5959, 0.7815], ["Al", 0.2269, 0.9239, 0.9152], ["O", 0.8981, 0.1647, 0.5662], ["O", 0.5148, 0.0641, 0.4907], ["O", 0.174, 0.2155, 0.5562], ["Al", 0.7707, 0.2176, 0.602], ["O", 0.2465, 0.7566, 0.4902], ["O", 0.6421, 0.2882, 0.6384], ["O", 0.8329, 0.8881, 0.9782], ["O", 0.2656, 0.313, 0.4781], ["O", 0.4462, 0.5888, 0.8913], ["O", 0.3399, 0.0409, 0.7169], ["O", 0.2728, 0.9236, 0.5506], ["Al", 0.003, 0.7735, 0.9034], ["O", 0.3895, 0.6402, 0.7285], ["O", 0.5445, 0.2758, 0.9447], ["O", 0.9054, 0.4341, 0.7657], ["O", 0.703, 0.6097, 0.716], ["O", 0.5906, 0.1632, 0.8633], ["O", 0.5039, 0.4379, 0.6976], ["O", 0.1588, 0.1371, 0.9764], ["Al", 0.8114, 0.7234, 0.8331], ["Sc", 0.0814, 0.4645, 0.7356], ["O", 0.3788, 0.4453, 0.7783], ["Sc", 0.7793, 0.5249, 0.5915], ["O", 0.3077, 0.3393, 0.8903], ["O", 0.9317, 0.6749, 0.7982], ["O", 0.7722, 0.8013, 0.4786], ["Sc", 0.2873, 0.0807, 0.832], ["O", 0.21, 0.9935, 0.7898], ["O", 0.8844, 0.3834, 0.4533], ["Sc", 0.8987, 0.3925, 0.9108], ["Sc", 0.5246, 0.6805, 0.6075], ["Sc", 0.0723, 0.5667, 0.8256], ["O", 0.438, 0.6898, 0.8058], ["O", 0.6939, 0.3085, 0.7958], ["O", 0.843, 0.3624, 0.597], ["Sc", 0.7383, 0.7355, 0.5327], ["O", 0.6207, 0.6346, 0.4536], ["O", 0.5236, 0.3408, 0.5633], ["O", 0.8583, 0.7833, 0.8801], ["O", 0.152, 0.2195, 0.8459], ["O", 0.6606, 0.8172, 0.6385], ["O", 0.0767, 0.9054, 0.9103], ["O", 0.9329, 0.2131, 0.7971], ["O", 0.645, 0.0219, 0.782], ["O", 0.1314, 0.3898, 0.7913], ["O", 0.8637, 0.6024, 0.5407], ["O", 0.6855, 0.0866, 0.9768], ["O", 0.0601, 0.411, 0.5332], ["Sc", 0.5689, 0.5715, 0.8418], ["Sc", 0.7826, 0.5593, 0.7753], ["O", 0.6555, 0.555, 0.6397], ["O", 0.7719, 0.2902, 0.8888], ["O", 0.1223, 0.1265, 0.4546], ["Al", 0.035, 0.3036, 0.8225], ["Sc", 0.6236, 0.0009, 0.8424], ["Sc", 0.5843, 0.2027, 0.5228], ["Sc", 0.6746, 0.1604, 0.9203], ["Sc", 0.2584, 0.8288, 0.6627], ["Al", 0.206, 0.3438, 0.5262], ["O", 0.3871, 0.3986, 0.9801], ["O", 0.121, 0.4464, 0.616], ["O", 0.4309, 0.786, 0.6527], ["O", 0.6276, 0.6, 0.5602], ["Sc", 0.248, 0.5809, 0.5855], ["O", 0.5563, 0.8402, 0.5599], ["Sc", 0.1267, 0.8309, 0.5312], ["Sc", 0.7829, 0.7108, 0.6706], ["Sc", 0.186, 0.2188, 0.9077], ["O", 0.8378, 0.163, 0.7299]]}, "structure_after_r2scan": {"lattice_angstrom": [[11.229, 0.0, 0.0], [0.0, 11.229, 0.0], [0.0, 0.0, 32.27]], "sites_fractional": [["Ge", 0.0296, 0.0002, 0.438], ["Ge", 0.2219, 0.2297, 0.4356], ["Ge", 0.9799, 0.4847, 0.4309], ["Ge", 0.2787, 0.7654, 0.4352], ["Ge", 0.4841, 0.9837, 0.4386], ["Ge", 0.7723, 0.2732, 0.4366], ["Ge", 0.5372, 0.5213, 0.4332], ["Ge", 0.7362, 0.7395, 0.4315], ["Ge", 0.3697, 0.1211, 0.3942], ["Ge", 0.3806, 0.6191, 0.3923], ["Ge", 0.8748, 0.1142, 0.3971], ["Ge", 0.871, 0.6235, 0.3885], ["Si", 0.1248, 0.3743, 0.3915], ["Si", 0.1381, 0.8754, 0.3915], ["Si", 0.6381, 0.3784, 0.3904], ["Si", 0.6243, 0.8816, 0.3923], ["Si", 0.252, 0.0006, 0.3477], ["Si", 0.2493, 0.4974, 0.3492], ["Si", 0.7499, 0.0002, 0.3496], ["Si", 0.7502, 0.5001, 0.3458], ["Ge", 0.9983, 0.2463, 0.3499], ["Ge", 0.0047, 0.7527, 0.349], ["Ge", 0.5016, 0.2512, 0.3506], ["Ge", 0.5012, 0.7535, 0.3487], ["Ge", 0.1264, 0.1236, 0.3045], ["Ge", 0.3736, 0.3764, 0.3045], ["Ge", 0.1264, 0.6236, 0.3045], ["Ge", 0.3736, 0.8764, 0.3045], ["Ge", 0.6264, 0.1236, 0.3045], ["Ge", 0.8736, 0.3764, 0.3045], ["Ge", 0.6264, 0.6236, 0.3045], ["Ge", 0.8736, 0.8764, 0.3045], ["Ge", 0.0014, 0.9986, 0.26], ["Ge", 0.2486, 0.2514, 0.26], ["Ge", 0.0014, 0.4986, 0.26], ["Ge", 0.2486, 0.7514, 0.26], ["Ge", 0.5014, 0.9986, 0.26], ["Ge", 0.7486, 0.2514, 0.26], ["Ge", 0.5014, 0.4986, 0.26], ["Ge", 0.7486, 0.7514, 0.26], ["Ge", 0.3736, 0.1236, 0.2165], ["Ge", 0.3736, 0.6236, 0.2165], ["Ge", 0.8736, 0.1236, 0.2165], ["Ge", 0.8736, 0.6236, 0.2165], ["Si", 0.1264, 0.3764, 0.2165], ["Si", 0.1264, 0.8764, 0.2165], ["Si", 0.6264, 0.3764, 0.2165], ["Si", 0.6264, 0.8764, 0.2165], ["Si", 0.2486, 0.9986, 0.174], ["Si", 0.2486, 0.4986, 0.174], ["Si", 0.7486, 0.9986, 0.174], ["Si", 0.7486, 0.4986, 0.174], ["Ge", 0.0014, 0.2514, 0.174], ["Ge", 0.0014, 0.7514, 0.174], ["Ge", 0.5014, 0.2514, 0.174], ["Ge", 0.5014, 0.7514, 0.174], ["Ge", 0.1264, 0.1236, 0.1305], ["Ge", 0.3736, 0.3764, 0.1305], ["Ge", 0.1264, 0.6236, 0.1305], ["Ge", 0.3736, 0.8764, 0.1305], ["Ge", 0.6264, 0.1236, 0.1305], ["Ge", 0.8736, 0.3764, 0.1305], ["Ge", 0.6264, 0.6236, 0.1305], ["Ge", 0.8736, 0.8764, 0.1305], ["Ge", 0.9993, 0.0013, 0.0876], ["Ge", 0.2509, 0.2485, 0.084], ["Ge", 0.0035, 0.4972, 0.0841], ["Ge", 0.2459, 0.7529, 0.0828], ["Ge", 0.4987, 0.9999, 0.0855], ["Ge", 0.7496, 0.2529, 0.0839], ["Ge", 0.4982, 0.502, 0.0845], ["Ge", 0.7513, 0.7469, 0.0887], ["Ge", 0.37, 0.1157, 0.0379], ["Ge", 0.3741, 0.6269, 0.0372], ["Ge", 0.8785, 0.1224, 0.0413], ["Ge", 0.8661, 0.6184, 0.0432], ["Si", 0.133, 0.3771, 0.0388], ["Si", 0.1099, 0.879, 0.0417], ["Si", 0.6267, 0.3815, 0.0405], ["Si", 0.6315, 0.8745, 0.0478], ["Si", 0.2191, 0.0076, 0.9989], ["Si", 0.2706, 0.482, 0.995], ["Si", 0.7591, 0.9835, 0.0049], ["Si", 0.7333, 0.5163, 0.9967], ["Ge", 0.0265, 0.2296, 0.9955], ["Ge", 0.9541, 0.7716, 0.0], ["Ge", 0.4849, 0.2692, 0.9982], ["Ge", 0.5377, 0.7372, 0.0003], ["O", 0.1151, 0.5877, 0.7697], ["O", 0.6792, 0.3239, 0.7165], ["Sc", 0.0137, 0.5445, 0.647], ["O", 0.998, 0.2648, 0.9412], ["Sc", 0.3877, 0.7786, 0.8444], ["O", 0.2319, 0.0374, 0.8935], ["O", 0.3719, 0.6254, 0.5608], ["Sc", 0.1477, 0.2828, 0.6578], ["O", 0.7046, 0.2327, 0.4833], ["O", 0.5598, 0.7888, 0.7184], ["O", 0.3962, 0.9447, 0.8242], ["O", 0.024, 0.5677, 0.4739], ["Sc", 0.8913, 0.955, 0.5336], ["O", 0.2668, 0.7741, 0.8886], ["O", 0.7675, 0.1158, 0.6443], ["O", 0.5679, 0.498, 0.7819], ["O", 0.9694, 0.5694, 0.705], ["O", 0.9957, 0.2912, 0.6931], ["Sc", 0.3747, 0.7931, 0.5258], ["O", 0.6851, 0.7139, 0.7909], ["Sc", 0.5024, 0.6278, 0.7426], ["Sc", 0.1506, 0.0099, 0.5897], ["O", 0.0223, 0.9002, 0.5685], ["O", 0.1626, 0.6415, 0.639], ["O", 0.5562, 0.7731, 0.8617], ["O", 0.2977, 0.3909, 0.5595], ["Al", 0.1477, 0.9583, 0.7366], ["Al", 0.779, 0.2627, 0.7598], ["O", 0.8278, 0.7666, 0.7115], ["Sc", 0.6607, 0.8001, 0.9121], ["O", 0.0486, 0.6301, 0.8776], ["Sc", 0.9973, 0.2564, 0.5775], ["O", 0.1936, 0.4129, 0.6985], ["O", 0.0454, 0.144, 0.6298], ["O", 0.4929, 0.9951, 0.6625], ["O", 0.2383, 0.942, 0.6406], ["O", 0.8652, 0.9084, 0.7775], ["Al", 0.9991, 0.5224, 0.5249], ["O", 0.3367, 0.1742, 0.7999], ["Sc", 0.2269, 0.5971, 0.8949], ["Al", 0.6292, 0.2658, 0.8479], ["O", 0.647, 0.0883, 0.5684], ["O", 0.3996, 0.8557, 0.4587], ["O", 0.3537, 0.4691, 0.6349], ["Al", 0.5203, 0.8412, 0.6699], ["O", 0.119, 0.8142, 0.7162], ["Sc", 0.4211, 0.3846, 0.911], ["O", 0.7948, 0.4489, 0.9584], ["O", 0.4766, 0.4547, 0.4769], ["Al", 0.3384, 0.0414, 0.6664], ["O", 0.9667, 0.6896, 0.955], ["O", 0.2161, 0.5301, 0.9525], ["O", 0.9529, 0.3813, 0.8571], ["Sc", 0.6294, 0.1688, 0.6871], ["Al", 0.6097, 0.4327, 0.6816], ["O", 0.7706, 0.8388, 0.5577], ["Sc", 0.9259, 0.1355, 0.678], ["O", 0.8527, 0.5835, 0.6269], ["O", 0.0195, 0.0459, 0.7237], ["Sc", 0.6391, 0.9118, 0.5871], ["Sc", 0.9821, 0.7152, 0.7432], ["Sc", 0.7112, 0.8502, 0.7543], ["O", 0.2587, 0.9147, 0.9642], ["O", 0.5316, 0.812, 0.9535], ["O", 0.4938, 0.176, 0.7292], ["Sc", 0.421, 0.3101, 0.6139], ["O", 0.0107, 0.9205, 0.4861], ["O", 0.5233, 0.3756, 0.8593], ["O", 0.674, 0.9615, 0.894], ["O", 0.2179, 0.5155, 0.8366], ["O", 0.0943, 0.6208, 0.5534], ["O", 0.6435, 0.6223, 0.9811], ["Al", 0.9038, 0.0492, 0.7625], ["O", 0.7167, 0.5442, 0.8446], ["Sc", 0.2527, 0.3273, 0.8231], ["Sc", 0.4971, 0.3371, 0.7606], ["O", 0.3123, 0.1874, 0.645], ["Sc", 0.4585, 0.4676, 0.5349], ["Sc", 0.4278, 0.05, 0.7644], ["Al", 0.3264, 0.491, 0.6896], ["Al", 0.2694, 0.5624, 0.7821], ["Al", 0.1963, 0.8957, 0.9145], ["O", 0.8868, 0.1135, 0.5607], ["O", 0.5142, 0.0478, 0.4867], ["O", 0.1561, 0.172, 0.558], ["Al", 0.7667, 0.1654, 0.5926], ["O", 0.2364, 0.7263, 0.4865], ["O", 0.5663, 0.2991, 0.6489], ["O", 0.8389, 0.8786, 0.9828], ["O", 0.2725, 0.2859, 0.4828], ["O", 0.4091, 0.5549, 0.8899], ["O", 0.2946, 0.0058, 0.7187], ["O", 0.2472, 0.883, 0.5505], ["Al", 0.97, 0.7453, 0.904], ["O", 0.3237, 0.6232, 0.7204], ["O", 0.5189, 0.2465, 0.9446], ["O", 0.866, 0.3968, 0.764], ["O", 0.6754, 0.5604, 0.7137], ["O", 0.556, 0.1326, 0.8606], ["O", 0.4704, 0.4499, 0.7083], ["O", 0.145, 0.1229, 0.9772], ["Al", 0.7848, 0.6829, 0.8338], ["Sc", 0.0372, 0.4229, 0.7357], ["O", 0.3393, 0.4176, 0.7775], ["Sc", 0.749, 0.4833, 0.589], ["O", 0.2744, 0.3102, 0.89], ["O", 0.8992, 0.6342, 0.7983], ["O", 0.7926, 0.792, 0.4788], ["Sc", 0.2364, 0.049, 0.8307], ["O", 0.1547, 0.9582, 0.7898], ["O", 0.8824, 0.3763, 0.4533], ["Sc", 0.8654, 0.3613, 0.9107], ["Sc", 0.5108, 0.6605, 0.6038], ["Sc", 0.0343, 0.5308, 0.8268], ["O", 0.3944, 0.6556, 0.7989], ["O", 0.6579, 0.2751, 0.7953], ["O", 0.8153, 0.3163, 0.5912], ["Sc", 0.729, 0.6858, 0.5239], ["O", 0.6349, 0.6334, 0.458], ["O", 0.5183, 0.3117, 0.5586], ["O", 0.8226, 0.7487, 0.8812], ["O", 0.1117, 0.1883, 0.8471], ["O", 0.6381, 0.7926, 0.636], ["O", 0.0466, 0.877, 0.908], ["O", 0.8954, 0.1769, 0.7948], ["O", 0.5958, 0.9789, 0.7789], ["O", 0.0926, 0.3541, 0.7916], ["O", 0.8478, 0.5569, 0.5393], ["O", 0.6904, 0.0711, 0.9742], ["O", 0.0555, 0.3741, 0.5321], ["Sc", 0.5386, 0.5495, 0.8421], ["Sc", 0.746, 0.5265, 0.7733], ["O", 0.6224, 0.5341, 0.6367], ["O", 0.7385, 0.2556, 0.889], ["O", 0.1161, 0.1236, 0.4547], ["Al", 0.9948, 0.267, 0.8219], ["Sc", 0.5762, 0.968, 0.8401], ["Sc", 0.5791, 0.1806, 0.5193], ["Sc", 0.6401, 0.1235, 0.9184], ["Sc", 0.2393, 0.7663, 0.6715], ["Al", 0.1991, 0.3001, 0.5295], ["O", 0.3765, 0.3867, 0.9803], ["O", 0.0862, 0.4005, 0.6159], ["O", 0.4101, 0.7471, 0.6489], ["O", 0.6103, 0.5703, 0.5556], ["Sc", 0.2276, 0.5385, 0.5888], ["O", 0.5245, 0.808, 0.5601], ["Sc", 0.1079, 0.7899, 0.5269], ["Sc", 0.7485, 0.6664, 0.6701], ["Sc", 0.1544, 0.1902, 0.9082], ["O", 0.7939, 0.1257, 0.728]]}, "definitions": "The barrier for holes is the channel's valence edge less the insulator's, and that for electrons is the insulator's conduction edge less the channel's. By our own rule, the glass's valence edge passes over one filled level for every 20 anions, which in oxides usually puts it 0.2 to 0.7 eV under the highest, and with nitrogen can put it further. Its conduction edge passes over up to as many empty levels that are spread over fewer than ten atoms.", "run_times": ["r²SCAN and HSE06 on the channel's crystal in our DFT code (8 atoms): 227 s on 16 vCPUs (AMD EPYC).", "melt, quench and vibrations of the glass with PET-MAD, 6 runs (110 atoms): 3,512 to 3,776 s each on 4 vCPUs (AMD EPYC).", "r²SCAN relaxation of the glass in our DFT code, 6 runs (110 atoms): 151 to 468 s each on 16 vCPUs (AMD EPYC).", "levels of the glass in our DFT code, once with HSE06 and twice with dielectric-dependent PBE0, 6 runs (110 atoms): 297 to 659 s each on 16 vCPUs (AMD EPYC, Intel Xeon).", "melt and quench of the insulator on the channel with PET-MAD, 10 runs (239 atoms): 476 to 1,317 s each on 16 vCPUs (AMD EPYC, Intel Xeon).", "r²SCAN relaxation of the stack in our DFT code, 10 runs (239 atoms): 188 to 323 s each on 16 vCPUs (AMD EPYC, Intel Xeon)."]}